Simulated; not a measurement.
{"formula": "Ti2InSn", "space_group": "P4/mmm", "property": "magnetic moments under pressure", "method": {"name": "r²SCAN, from cells of slightly less and more volume with the shape and atoms relaxed, at 0 K", "program": "dft", "known_error": "In our tests of r²SCAN on three strongly magnetic metals, the net moment's fall with pressure was within 12% of the measured one in two of them, but three times too small in YFe₂, and in 29 crystals whose d ln m/d ln V was 1 or more, another meta-GGA found no magnetic order in half, and typically differed by a factor of two in the rest."}, "notes": ["The values leave out spin–orbit coupling."], "caution": "The crystal's structure or ground state is in some doubt; see the notes after the results.", "structure": {"cell": {"a": 4.27, "c": 4.238}, "sites": [["Ti", "2e", 0, 0.5, 0.5], ["In", "1a", 0, 0, 0], ["Sn", "1c", 0.5, 0.5, 0]], "relaxed_in": "r²SCAN", "starting_structure": "a calculated one from the Alexandria database"}, "values": {"log_moment_slope_with_log_volume": 2.92, "hydrostatic_bulk_modulus_GPa": 91.3}, "ground_state": {"method": "r²SCAN", "program": "dft", "energy_above_hull_meV_per_atom": 76, "magnetic_order": "antiferromagnetic"}, "notes_on_the_results": {"notes": ["With 2% less and more volume (steps of 0.02 in ln V), and the shape and atoms relaxed, in the same magnetic order, the pressure changes by +1.91 and −1.74 GPa, which is a bulk modulus of 91.3 GPa. Each 1% of volume changes a by 0.31% and c by 0.38%.", "The integral of the spin density's size, which is 0.54 μB per atom, changes by −5.99% when squeezed and by +5.69% when stretched, so d ln m/d ln V is 2.92.", "The remaining notes are on the crystal's structure and ground state.", "Only some starts reach its moments, and DFT often gives such a metal moments that the real one lacks, so this one's may not be real."]}, "run_times": {"this_property": ["r²SCAN relaxation in a fixed cell, 5 runs (8 atoms, 512 k-points, spin-polarised, 1 step): 10 to 16 s each on 16 vCPUs (Intel Xeon), summing to 65 s."]}}